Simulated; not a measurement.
{"formula": "La2IrPdSi4", "space_group": "Amm2", "property": "optical response and colour of a metal", "method": {"name": "r²SCAN", "program": "dft", "known_error": "In our tests on 21 metals, its reflectance near 633 nm missed the measured one by 4 percentage points in the median, but by 19 to 28 in copper, TiN and AuAl₂, and in an earlier test by 38 in VN."}, "notes": ["The spectrum is that of independent particles, without local fields or spin–orbit coupling. The free electrons' damping isn't calculated, but taken as 0.1 eV. The transitions between bands are smeared by 0.1 eV, and their lifetimes, which would smooth peaks and dips, are left out.", "A reflectance is a flat surface's at normal incidence, and the colour is that of its mirror reflection in daylight. They and ε are means over polarisations. The film is free-standing and has that mean ε, and the sunlight is AM1.5G. The sphere is far smaller than the wavelength, and a value for a range is a mean over photon energy.", "r²SCAN misplaces the f levels of La, so the transitions from or to them are unreliable.", "The lowest plasmon is taken as the first energy at which ε₁ rises through zero with an ε₂ under 2, or under 5 if that zero is sharp. The strongest peak of energy loss can lie far higher. Over 8 eV ε₁ often grazes zero, so the plasmon can be many eV wide, and another zero could have counted. Its energy hasn't been tested against measurement."], "structure": {"cell": {"a": 4.245, "b": 4.349, "c": 16.968}, "sites": [["La", "2a", 0, 0, 0], ["La", "2b", 0.5, 0, 0.2122], ["Ir", "2a", 0, 0, 0.7879], ["Pd", "2b", 0.5, 0, 0.4276], ["Si", "2a", 0, 0, 0.3542], ["Si", "2a", 0, 0, 0.6476], ["Si", "2b", 0.5, 0, 0.5714], ["Si", "2b", 0.5, 0, 0.8552]], "relaxed_in": "r²SCAN", "starting_structure": "a calculated one from the Open Quantum Materials Database"}, "values": {"unscreened_plasma_energy_of_free_electrons_eV": 4.41, "least_unscreened_plasma_energy_over_polarisations_eV": 2.31, "polarisation_of_plasmon_and_onset": "along a", "lowest_plasmon_eV": 15.5, "interband_onset_eV": null, "reflectance_percent": {"450 nm": 43, "550 nm": 47, "633 nm": 50, "650 nm": 50}, "permittivity_at_633_nm": {"ε1": 1.1, "ε2": 15}, "interband_ε2": {"0.5 eV": 47, "0.75 eV": 32, "1 eV": 23, "1.25 eV": 19, "1.5 eV": 15, "2 eV": 15, "3 eV": 11, "5 eV": 8.8}, "colour_CIELAB": {"L*": 74, "a*": 1, "b*": 5, "C*": 5}, "sunlight_absorbed_by_an_opaque_piece_percent": 45, "daylight_through_a_10_nm_film_percent": 31, "width_of_hyperbolic_range_eV": 0.0, "absorption_of_a_small_sphere_in_water_um2_per_um3": {"400 to 700 nm": 18, "700 to 1350 nm": 7.3}, "mean_interband_ε2_from_800_to_2500_nm": 25}, "ground_state": {"method": "r²SCAN", "program": "dft", "energy_above_hull_meV_per_atom": 17, "magnetic_order": "none"}, "notes_on_the_results": {"notes": ["The free electrons' plasma energy is 4.41 eV (5.3 along a, 5.0 along b and 2.3 along c). The plasmon is given for light polarised along a, where the crystal conducts best. That polarisation's ε₁ first rises through zero at 2.26 eV, but with an ε₂ of 11 that is too damped to count as a plasmon. The lowest zero that is sharp, or has little loss, is the plasmon at 15.50 eV.", "For light polarised along a, the ε₂ of the transitions between bands is already over 1 at 0.3 eV, the lowest energy that is looked at, so no onset is given. A clear window, in which it stays under 1 just above the plasmon, is looked for only where the plasmon lies under 5 eV.", "At 633 nm, by axis, ε is −4.1 + 13i along a, 0.71 + 13i along b and 6.7 + 20i along c. Depending on the polarisation, it reflects 54% along a, 46% along b and 50% along c, a contrast of 8 points.", "The absorption of a small sphere of it in water has no strong, clear peak between 0.5 and 5 eV, but rises to 49 μm² per μm³ by 5 eV. The sphere's plasmon needs ε₁ near −3.5 and a small ε₂.", "From 0.94 eV to 2.38 eV, ε₁ is negative for one polarisation and positive for another, and that is the widest of several such stretches. But to count as hyperbolic it has to be larger in size than ε₂ in both, and no such range is 0.05 eV wide. Within that stretch it comes nearest at 1.68 eV, where ε is −6.2 + 16i along a, 1.8 + 15i along b and 6.6 + 17i along c."]}, "run_times": {"this_property": ["r²SCAN single point with independent-particle optics (8 atoms, 384 k-points, 192-point k-mesh for the optics, 118 bands, k·p interpolation between the k-points): 85 s on 4 vCPUs (AMD EPYC)."]}}